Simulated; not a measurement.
{"formula": "RbEu(NH2)3", "space_group": "C2/c", "property": "magnetic moments under pressure", "method": {"name": "r²SCAN, from cells of slightly less and more volume with the shape and atoms relaxed, at 0 K", "program": "dft", "known_error": "In our tests of r²SCAN on three strongly magnetic metals, the net moment's fall with pressure was within 12% of the measured one in two of them, but three times too small in YFe₂, and in 29 crystals whose d ln m/d ln V was 1 or more, another meta-GGA found no magnetic order in half, and typically differed by a factor of two in the rest."}, "notes": ["The remaining notes are on the crystal's structure and ground state.", "r²SCAN can make the volume of a compound of divalent Eu 5% too small.", "r²SCAN can choose the wrong magnetic order in a metal."], "caution": "The crystal's structure or ground state is in some doubt; see the notes after the results.", "structure": {"cell": {"a": 7.099, "b": 12.087, "c": 7.033, "beta": 111.12}, "sites": [["Rb", "4e", 0, 0.2908, 0.25], ["Eu", "4a", 0, 0, 0], ["N", "4e", 0, 0.8399, 0.25], ["N", "8f", 0.2554, 0.0796, 0.3492], ["H", "8f", 0.1093, 0.2134, 0.8367], ["H", "8f", 0.1429, 0.4843, 0.6085], ["H", "8f", 0.16, 0.3601, 0.6833]], "relaxed_in": "r²SCAN", "starting_structure": "a guess, made by putting other elements into another crystal's structure, and relaxing or resizing it with learned potentials"}, "values": {"log_moment_slope_with_log_volume": -0.05, "hydrostatic_bulk_modulus_GPa": 9.3}, "ground_state": {"method": "r²SCAN", "program": "dft", "energy_above_hull_meV_per_atom": 0, "magnetic_order": "ferromagnetic", "kind_of_order_is_decided_in_this_method": false}, "notes_on_the_results": {"notes": ["With 2% less and more volume (steps of 0.02 in ln V), and the shape and atoms relaxed, in the same magnetic order, the pressure changes by +0.21 and −0.16 GPa, which is a bulk modulus of 9.3 GPa. Each 1% of volume changes a by 1.12%, b by −0.03% and c by 0.07%, and the angles too.", "The integral of the spin density's size, which is 0.64 μB per atom, changes by +0.11% when squeezed and by −0.11% when stretched, so d ln m/d ln V is −0.05. The net moment changes by +0.009 and −0.009 μB per formula unit.", "The remaining notes are on the crystal's structure and ground state.", "The magnetic order is undecided, since the lowest states are too close to rank with confidence.", "r²SCAN puts europium's filled 4f states too high, which often closes a gap, and then makes its magnetic order unreliable. In that functional the crystal's electrons nearly fill whole bands, so the real one may well be a semiconductor."]}, "run_times": {"this_property": ["r²SCAN relaxation in a fixed cell, 9 runs (22 atoms, 7×7×7 k-mesh, spin-polarised): from 60 s (1 step) to 2.8 min (5 steps) on 16 vCPUs (Intel Xeon), summing to 15 min."]}}